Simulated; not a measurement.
{"formula": "BaSrMgP2", "space_group": "Cmc2_1", "property": "second-order optical susceptibility", "method": {"name": "r²SCAN perturbation theory to third order, for the electrons at low frequency with the ions held, on the structure from r²SCAN+rVV10", "program": "The DFT code, with our own scripts for the figures over directions", "known_error": "In our tests on CdTe, ZnGeP₂, GaAs and ZnO, whose gaps in r²SCAN are under 1.5 eV, the largest entries were 1.2, 1.2, 1.35 and 3.2 times those measured with infrared light (ZnO's by Zu et al., arXiv:2304.14532), and a smaller entry was far rougher."}, "notes": ["The response has local fields but no excitons, and keeps r²SCAN's own gap, which is about 1.5 eV on its k-mesh, though a mesh can miss the band edges.", "d is half of χ⁽²⁾, in Voigt's notation with x, y and z along a, b and c. Symmetry, and Kleinman's at low frequency, gives the entries that aren't listed, and all change sign in the inverted crystal.", "A powder's d is Kurtz and Perry's root mean square over orientations, which ignores phase matching. The largest d is a size, without its sign.", "The remaining notes are on the crystal's structure and ground state.", "The gap in r²SCAN+rVV10 is typically 20 to 30% too narrow, by our tests."], "structure": {"cell": {"a": 4.344, "b": 16.009, "c": 8.121}, "sites": [["Ba", "4a", 0, 0.054, 0], ["Sr", "4a", 0, 0.2009, 0.3403], ["Mg", "4a", 0, 0.4037, 0.1381], ["P", "4a", 0, 0.1785, 0.7039], ["P", "4a", 0, 0.4456, 0.8125]], "relaxed_in": "r²SCAN+rVV10", "starting_structure": "a calculated one, made by putting other elements into a structure from the Materials Project or the Crystallography Open Database and relaxing it with the learned potential PET-OMat"}, "values": {"powder_d_pm_per_V": 9.75, "largest_d_with_pump_and_harmonic_polarised_alike_pm_per_V": 14.0, "light_polarised_for_that_d": "at θ = 56° from z and φ = 0° from x", "d_pm_per_V": {"d31": -12.5, "d32": -7.36, "d33": 1.91}, "refractive_indices_for_light_polarised": {"along a": 2.743, "along b": 2.661, "along c": 2.737}, "miller_ratio_pm_per_V": 0.038}, "ground_state": {"method": "r²SCAN+rVV10", "program": "dft", "energy_above_hull_meV_per_atom": 49, "magnetic_order": "none"}, "notes_on_the_results": {"notes": ["Miller's ratio is the powder's d over the cube of the mean linear susceptibility. The run bounds its own numerical error at 0.02 pm/V in an entry of d.", "The remaining notes are on the crystal's structure and ground state.", "The crystal lies 49 meV per atom above another structure of this formula, one from OQMD in space group Cmc2_1 too but with its atoms arranged differently."]}, "run_times": {"this_property": ["r²SCAN DFPT Raman tensors and χ⁽²⁾ with their ground state (10 atoms, 108 k-points, 500-point k-mesh for the density and further k-points of its own for the field's response): 4.5 min on 16 vCPUs (Intel Xeon)."]}}